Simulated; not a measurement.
{"material": "amorphous SiO₂/largely crystalline HfO₂ with an oxide layer of 50% Tb and 50% Ti", "family": "dipole layers between amorphous silica and largely crystalline hafnia", "design": {"dopant": "Tb", "codopant": "Ti", "share": 50}, "added_cations_1e14_per_cm2": {"Tb": 3.63, "Ti": 3.63}, "method": "Learned potentials made this structure. NEP89 quenched the two films, and PET-MAD relaxed them, and then, with every mass set to 25 u, melted the middle of the stack at 5000 K, held it at 3200 K for 4.5 ps, cooled it to 1400 K in 9 ps and then to 100 K, and relaxed it. r²SCAN in our DFT code at 500 eV (PAW, Γ point, dipole correction) then relaxed it for up to 12 steps, towards 0.12 eV/Å. Atoms tagged 0 stayed where the potentials put them, and those tagged 2 moved as one body. The undoped stacks' and crystalline oxides' values were calculated beforehand in our DFT code, with the same PAW files. A threshold shift is the vacuum step of a blank, which is the same stack with a layer of HfO₂, less this stack's. The learned potential is poor for open 4f shells, so it melted Y in place of Tb, and only the DFT relaxation tells the two apart. There Tb is trivalent, with its 4f electrons held in the core, so their levels are left out of the gap.", "check_against_measurements": "This method missed its check: for six elements, differences between mean shifts were 0.32 V off, where 0.25 was allowed and predicting no change gives 0.44. That supports a large change's direction, and not its size. The other quantities are unchecked. No measured shift was compared for Tb. Measured with Ti alone, in other stacks: about +0.25 V for 1 nm of its oxide (Maeng et al., Applied Physics Letters 96, 082905, 2010).", "limits": "There is no silicon channel, gate metal or fixed charge, and the layer was put at the interface by hand. The potentials have no explicit long-range electrostatics. PET-MAD's energies favour large dipoles more than r²SCAN's do, so it probably exaggerates differences between layers. The slab's free faces can set its gap. The melt's height is fixed by an assumed volume for each oxide, which the added thickness mostly repeats.", "note": "This is one small glass. Its step scatters from glass to glass by 0.6 to 1.2 V, depending on the layer, so only the mean of many is a prediction. A state's shares are as our DFT code divides it among the atoms, and another division would give other shares.", "caution": "Some of these results are doubtful; see the notes after them.", "zero_of_the_shifts": "The blank only adds HfO₂ to HfO₂, which should shift nothing, yet its vacuum step lies 0.26 ± 0.05 V from that of the stack with no layer, for an unknown cause. So the zero of these shifts is unsure by about that much, and those from the blank were mostly more negative than the measured ones. This layer's mean shift is negative from the blank and positive from the stack with no layer, so the calculation doesn't show which way it moves a threshold.", "threshold_shift_of_all_cells_V": {"mean": -0.234, "standard_error": 0.068, "cells": 128, "mean_from_the_stack_with_no_layer": 0.031}, "r2SCAN": {"vacuum_step_hafnia_less_silica_eV": -0.109, "slab_gap_eV": 2.166, "highest_filled_state_shares": {"O": 0.95, "Si": 0.0, "Hf": 0.04, "Tb": 0.0, "Ti": 0.01}, "lowest_empty_state_shares": {"O": 0.18, "Si": 0.01, "Hf": 0.0, "Tb": 0.0, "Ti": 0.8}, "threshold_shift_V": -0.898, "largest_force_left_eV_per_angstrom": 0.108, "dopants": {"Tb": {"effective_coordination_number": 4.68, "oxygen_bond_angstrom": 2.246, "share_of_its_oxygens_on_Si": 0.56, "share_of_its_oxygens_on_Hf": 0.31}, "Ti": {"effective_coordination_number": 4.13, "oxygen_bond_angstrom": 1.875, "share_of_its_oxygens_on_Si": 0.41, "share_of_its_oxygens_on_Hf": 0.53}}, "Si_O_Si_bridges": 41, "oxygens_on_one_Si": 14, "O_O_bonds": 0}, "structure_from_the_learned_potentials": {"cell_angstrom": [10.5, 10.5, 29.0], "elements": "O Si O Si O O O O O O Si O Si O O O O Si O Si O O O Si O O Si O O O O Si Si Si O O Si O Si O O O O O O O Si Si Si O Si O Si Si O Si O O O O Si O Si Si O O O O O O Si O O Hf O O Hf Hf Hf Hf O Hf O O Hf O Hf Hf Hf Hf O Hf O O O Hf O O Hf Hf O O O O O O O O O O O Hf Hf O O O O O Hf O Hf Hf O Hf Hf O O O Hf O O O O O O O Hf O O O O O O O O Tb O Ti O Ti O O O O O Tb Ti Ti Tb O O O O O Tb O", "tags": "0111001110100100101001000110011000001110001100011101000001111011111110112112122221121222211112211221122221221212112122212112111222211211111212111111111111111111111111", "positions_angstrom": [[3.092, 1.121, 7.556], [8.436, 9.236, 10.601], [2.828, 5.51, 10.017], [6.145, 0.228, 10.964], [2.183, 6.984, 5.764], [3.866, 6.94, 7.805], [1.801, 1.929, 9.868], [9.507, 8.194, 9.914], [2.652, 0.038, 11.563], [9.058, 6.115, 8.474], [3.213, 9.592, 10.333], [5.565, 9.463, 7.397], [1.804, 0.98, 8.521], [9.058, 3.087, 10.552], [3.583, 2.873, 5.742], [0.832, 9.074, 6.403], [6.57, 3.819, 10.242], [8.568, 6.41, 6.963], [2.204, 9.983, 9.136], [7.041, 9.083, 7.959], [3.903, 4.361, 8.039], [7.168, 7.005, 14.015], [1.005, 6.893, 8.076], [4.42, 4.039, 6.524], [9.868, 6.897, 6.074], [2.869, 8.056, 10.732], [5.599, 0.525, 15.631], [9.535, 0.22, 5.395], [8.294, 2.97, 8.024], [0.48, 1.608, 12.142], [4.803, 9.979, 10.285], [8.001, 0.454, 5.928], [0.483, 0.132, 6.13], [3.167, 1.306, 5.95], [6.786, 10.088, 5.19], [8.024, 4.979, 6.341], [2.173, 6.6, 10.981], [5.322, 6.019, 9.714], [6.039, 5.208, 10.912], [7.524, 7.674, 7.205], [7.779, 2.079, 5.749], [0.487, 0.898, 7.576], [7.215, 9.038, 9.518], [7.21, 6.128, 11.526], [7.997, 10.326, 7.457], [5.934, 3.531, 6.731], [3.774, 6.914, 6.161], [7.777, 2.792, 9.671], [1.937, 1.535, 11.46], [2.518, 6.228, 12.533], [7.532, 3.424, 6.673], [7.611, 4.339, 13.394], [3.947, 5.738, 8.912], [5.308, 9.598, 5.8], [4.627, 8.132, 5.449], [0.841, 7.464, 6.552], [4.285, 0.281, 5.383], [4.928, 4.986, 12.152], [5.502, 1.046, 12.238], [7.23, 9.683, 11.703], [9.718, 0.613, 12.556], [4.343, 5.45, 5.696], [10.276, 6.904, 9.253], [3.904, 5.617, 13.276], [6.99, 1.303, 10.007], [0.094, 6.483, 18.026], [2.922, 2.25, 12.541], [0.6, 6.434, 10.6], [4.731, 1.69, 14.769], [1.712, 0.873, 5.318], [7.883, 5.956, 13.041], [7.389, 8.688, 16.097], [3.753, 3.14, 21.804], [3.666, 10.076, 19.632], [10.336, 4.944, 19.996], [8.954, 8.386, 23.758], [1.23, 8.19, 17.703], [10.251, 3.135, 23.386], [2.339, 8.388, 22.285], [5.003, 3.136, 23.388], [6.474, 10.136, 21.996], [6.547, 1.406, 18.502], [5.265, 0.317, 17.17], [9.003, 6.635, 21.8], [9.188, 10.191, 19.613], [8.953, 1.388, 23.758], [10.25, 6.635, 23.386], [10.252, 10.135, 23.387], [7.588, 1.386, 22.282], [1.297, 4.853, 18.528], [0.072, 3.261, 18.114], [3.96, 3.065, 19.703], [5.111, 8.411, 19.175], [9.003, 10.134, 21.801], [3.705, 8.388, 23.762], [3.629, 6.091, 16.172], [10.364, 8.566, 19.313], [3.704, 4.892, 23.762], [2.338, 4.889, 22.286], [3.958, 6.707, 19.764], [5.209, 7.754, 16.647], [0.895, 4.886, 23.808], [3.704, 1.389, 23.761], [8.954, 4.887, 23.759], [1.226, 6.638, 21.997], [0.089, 8.787, 16.162], [9.004, 3.136, 21.8], [6.147, 8.385, 23.806], [9.996, 0.41, 17.731], [6.476, 3.135, 21.997], [2.365, 7.712, 15.923], [5.002, 10.135, 23.387], [1.211, 1.493, 18.237], [7.946, 8.38, 20.168], [6.146, 1.385, 23.809], [5.348, 3.017, 18.244], [1.225, 3.136, 21.999], [1.225, 10.138, 21.998], [7.589, 4.886, 22.283], [7.812, 1.39, 20.132], [2.338, 1.387, 22.287], [6.524, 4.721, 18.347], [7.838, 4.92, 20.069], [7.588, 8.386, 22.283], [9.161, 6.714, 19.61], [0.576, 3.64, 14.169], [10.386, 1.413, 19.937], [3.753, 10.137, 21.803], [5.002, 6.635, 23.386], [6.474, 6.635, 21.996], [3.754, 6.639, 21.802], [5.256, 5.261, 16.905], [2.693, 10.232, 14.117], [0.896, 8.386, 23.81], [1.946, 4.859, 16.456], [2.584, 1.327, 20.101], [9.252, 3.169, 19.672], [2.61, 4.95, 20.175], [7.816, 3.087, 18.156], [0.896, 1.385, 23.81], [7.494, 6.723, 18.179], [6.146, 4.885, 23.808], [2.798, 6.593, 18.135], [5.072, 1.101, 19.81], [10.028, 10.122, 13.794], [6.703, 2.408, 13.633], [1.627, 1.946, 16.188], [3.83, 0.786, 13.37], [2.568, 3.141, 18.367], [1.907, 3.436, 15.254], [7.12, 1.148, 15.468], [5.119, 5.034, 19.758], [3.474, 4.57, 14.441], [2.239, 10.041, 18.16], [9.532, 10.317, 11.133], [9.727, 3.812, 12.515], [6.019, 8.038, 15.038], [6.618, 8.341, 17.939], [8.974, 10.245, 15.996], [9.469, 6.0, 12.899], [5.389, 9.771, 14.575], [7.591, 10.041, 18.202], [2.689, 8.343, 20.21], [8.617, 1.718, 12.992], [1.252, 8.649, 14.393], [4.471, 6.82, 14.236]]}, "structure_after_r2SCAN": {"cell_angstrom": [10.5, 10.5, 29.0], "elements": "O Si O Si O O O O O O Si O Si O O O O Si O Si O O O Si O O Si O O O O Si Si Si O O Si O Si O O O O O O O Si Si Si O Si O Si Si O Si O O O O Si O Si Si O O O O O O Si O O Hf O O Hf Hf Hf Hf O Hf O O Hf O Hf Hf Hf Hf O Hf O O O Hf O O Hf Hf O O O O O O O O O O O Hf Hf O O O O O Hf O Hf Hf O Hf Hf O O O Hf O O O O O O O Hf O O O O O O O O Tb O Ti O Ti O O O O O Tb Ti Ti Tb O O O O O Tb O", "tags": "0111001110100100101001000110011000001110001100011101000001111011111110112112122221121222211112211221122221221212112122212112111222211211111212111111111111111111111111", "positions_angstrom": [[3.092, 1.121, 7.556], [8.374, 9.232, 10.566], [2.818, 5.471, 9.982], [6.092, 0.248, 11.016], [2.183, 6.984, 5.764], [3.866, 6.94, 7.805], [1.807, 1.884, 9.905], [9.508, 8.201, 9.944], [2.59, -0.039, 11.526], [9.058, 6.115, 8.474], [3.197, 9.567, 10.29], [5.565, 9.463, 7.397], [1.804, 0.98, 8.521], [9.011, 2.956, 10.548], [3.583, 2.873, 5.742], [0.832, 9.074, 6.403], [6.577, 3.816, 10.02], [8.568, 6.41, 6.963], [2.2, 9.962, 9.086], [7.041, 9.083, 7.959], [3.903, 4.361, 8.039], [7.212, 7.023, 13.801], [1.005, 6.893, 8.076], [4.42, 4.039, 6.524], [9.868, 6.897, 6.074], [2.866, 8.019, 10.653], [5.408, 0.336, 15.627], [9.535, 0.22, 5.395], [8.294, 2.97, 8.024], [0.396, 1.518, 12.12], [4.778, 9.97, 10.303], [8.001, 0.454, 5.928], [0.483, 0.132, 6.13], [3.167, 1.306, 5.95], [6.786, 10.088, 5.19], [8.024, 4.979, 6.341], [2.16, 6.577, 10.916], [5.374, 6.066, 9.592], [6.131, 5.196, 10.722], [7.524, 7.674, 7.205], [7.779, 2.079, 5.749], [0.487, 0.898, 7.576], [7.18, 8.947, 9.501], [7.345, 6.025, 11.37], [7.997, 10.326, 7.457], [5.934, 3.531, 6.731], [3.774, 6.914, 6.161], [7.752, 2.721, 9.629], [1.883, 1.456, 11.509], [2.529, 6.184, 12.445], [7.532, 3.424, 6.673], [7.575, 4.306, 13.328], [3.947, 5.738, 8.912], [5.308, 9.598, 5.8], [4.627, 8.132, 5.449], [0.841, 7.464, 6.552], [4.285, 0.281, 5.383], [4.976, 4.954, 11.868], [5.464, 1.034, 12.302], [7.178, 9.651, 11.687], [9.596, 0.549, 12.451], [4.343, 5.45, 5.696], [10.261, 6.915, 9.253], [3.995, 5.552, 13.006], [6.899, 1.276, 9.988], [0.318, 6.282, 17.573], [2.83, 2.068, 12.683], [0.588, 6.43, 10.581], [4.524, 1.501, 14.828], [1.712, 0.873, 5.318], [7.919, 5.902, 12.935], [7.384, 8.598, 15.896], [3.964, 2.989, 21.291], [3.943, 9.982, 19.068], [10.567, 4.762, 19.537], [9.165, 8.235, 23.245], [1.42, 8.015, 17.276], [10.462, 2.984, 22.873], [2.55, 8.237, 21.772], [5.214, 2.985, 22.875], [6.685, 9.985, 21.483], [6.769, 1.277, 18.073], [5.13, -0.012, 17.162], [9.214, 6.484, 21.288], [9.48, 10.095, 19.144], [9.164, 1.237, 23.245], [10.461, 6.484, 22.873], [10.463, 9.984, 22.874], [7.799, 1.234, 21.77], [1.529, 4.657, 18.058], [0.292, 3.088, 17.641], [4.2, 2.926, 19.212], [5.4, 8.241, 18.901], [9.214, 9.983, 21.288], [3.916, 8.237, 23.249], [3.85, 5.87, 15.81], [10.527, 8.377, 18.884], [3.915, 4.741, 23.249], [2.549, 4.738, 21.774], [4.163, 6.587, 19.292], [5.251, 7.442, 16.432], [1.106, 4.735, 23.296], [3.915, 1.238, 23.248], [9.165, 4.736, 23.246], [1.436, 6.486, 21.484], [0.078, 8.524, 15.833], [9.215, 2.985, 21.287], [6.358, 8.234, 23.293], [10.207, 0.265, 17.274], [6.687, 2.984, 21.484], [2.376, 7.402, 15.488], [5.213, 9.984, 22.874], [1.453, 1.326, 17.75], [8.046, 8.167, 19.559], [6.357, 1.234, 23.296], [5.558, 2.848, 17.724], [1.436, 2.985, 21.486], [1.436, 9.987, 21.485], [7.8, 4.734, 21.77], [8.076, 1.293, 19.639], [2.548, 1.236, 21.774], [6.75, 4.555, 17.736], [8.058, 4.73, 19.553], [7.799, 8.235, 21.77], [9.402, 6.47, 19.108], [0.795, 3.669, 13.832], [10.649, 1.26, 19.475], [3.964, 9.986, 21.29], [5.212, 6.484, 22.874], [6.685, 6.484, 21.483], [3.965, 6.488, 21.289], [5.618, 4.929, 16.133], [2.542, 9.823, 13.943], [1.107, 8.235, 23.297], [2.218, 4.597, 16.035], [2.822, 1.156, 19.568], [9.459, 3.018, 19.175], [2.85, 4.772, 19.683], [8.044, 2.934, 17.624], [1.107, 1.234, 23.297], [7.776, 6.496, 17.677], [6.357, 4.734, 23.295], [2.985, 6.395, 17.687], [5.335, 1.067, 19.47], [9.936, 9.863, 13.488], [6.526, 2.432, 13.794], [1.776, 1.726, 15.69], [3.696, 0.454, 13.436], [2.808, 2.949, 17.871], [2.166, 3.21, 14.779], [6.91, 1.026, 15.596], [5.337, 4.947, 19.103], [3.727, 4.383, 14.068], [2.406, 9.875, 17.657], [9.373, 10.452, 10.935], [9.654, 3.693, 12.507], [6.013, 7.922, 14.894], [6.97, 8.176, 17.854], [9.023, 10.084, 15.65], [9.518, 5.94, 12.887], [5.221, 9.663, 14.494], [7.824, 9.949, 17.832], [2.907, 8.232, 19.658], [8.53, 1.603, 13.113], [1.043, 8.115, 14.011], [4.568, 6.744, 13.938]]}, "notes_on_the_results": {"known_limit": "Where our DFT code holds a lanthanide's 4f shell in the core, it uses pslibrary's PAW files with an added f projector. That projector was set by agreement with VASP, so a repeat in VASP isn't wholly independent. "}, "run_times": ["melt and quench of 2 cells with the learned potential PET-MAD, 64 runs (166 atoms): 2,041 to 7,983 s each on 4 vCPUs (AMD EPYC, Intel Xeon).", "r²SCAN relaxation in our DFT code, 128 runs (166 atoms): 125 to 1,268 s each on 16 vCPUs (AMD EPYC, Intel Xeon).", "HSE06 single point in our DFT code, 4 runs (166 atoms): 578 to 921 s each on 16 vCPUs (AMD EPYC, Intel Xeon)."]}